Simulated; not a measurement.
{"formula": "C6H8AuN3", "space_group": "C2/m", "property": "effective masses", "method": {"name": "r²SCAN+rVV10 without spin–orbit coupling or phonons, as the bare bands' conductivity masses, averaged over each edge's carriers at 300 K", "program": "The DFT code and BoltzTraP2 26.3.1", "known_error": "We have no test on crystals of molecules, whose masses depend strongly on the functional, and whose real carriers often hop as small polarons."}, "notes": ["A carrier's mass is the harmonic mean over directions.", "The distance to the next band is the least at one k-point, among the states within 0.1 eV of the edge.", "Spin–orbit coupling on its heavy atoms can change the masses markedly.", "Values are capped at 50 mₑ. A heavier mass is only rough, and the interpolation's noise can make it far too light.", "Coordinates of k are in the reciprocal axes of the conventional cell.", "The remaining notes are on the crystal's structure and ground state.", "With spin–orbit coupling a gap in r²SCAN+rVV10 is usually too narrow, so it needn't be nearer the real one than the gap without."], "caution": "The crystal's structure or ground state is in some doubt; see the notes after the results.", "values": {"electron_mass_mₑ": 0.41, "electron_masses_by_direction_mₑ": {"along b": 0.16, "along a": 1.2, "normal to the ab plane": 3.6}, "electron_density_of_states_mass_mₑ": 0.82, "effective_density_of_conduction_states_at_300_K_per_cm3": 1.9e+19, "conduction_bottom_at": "zone-boundary point k = (1, 0, −0.5)", "distance_to_the_next_conduction_band_eV": 1.12, "hole_mass_mₑ": 0.4, "hole_masses_by_direction_mₑ": {"along b": 0.14, "along a": 3.7, "normal to the ab plane": "over 50"}, "hole_density_of_states_mass_mₑ": 2.0, "effective_density_of_valence_states_at_300_K_per_cm3": 6.9e+19, "valence_top_at": "zone-boundary point k = (1, 0, −0.5)", "distance_to_the_next_valence_band_eV": 1.34}, "structure": {"cell": {"a": 15.543, "b": 6.16, "c": 7.901, "beta": 107.56}, "sites": [["Au", "2a", 0, 0, 0], ["Au", "2b", 0, 0.5, 0], ["C", "4i", 0.0576, 0, 0.2609], ["C", "4i", 0.2192, 0, 0.9197], ["C", "4i", 0.2478, 0, 0.0998], ["C", "4i", 0.2965, 0, 0.6834], ["C", "4i", 0.371, 0, 0.0069], ["C", "4i", 0.3993, 0, 0.3326], ["N", "4i", 0.0948, 0, 0.4127], ["N", "4i", 0.2956, 0, 0.866], ["N", "4i", 0.3408, 0, 0.1504], ["H", "4i", 0.1522, 0, 0.8262], ["H", "4i", 0.2102, 0, 0.1944], ["H", "4i", 0.3665, 0, 0.684], ["H", "4i", 0.4687, 0, 0.3282], ["H", "8j", 0.1117, 0.3538, 0.5984], ["H", "8j", 0.238, 0.3566, 0.3851]], "relaxed_in": "r²SCAN+rVV10", "starting_structure": "a measured one from the Crystallography Open Database"}, "ground_state": {"method": "r²SCAN+rVV10", "program": "dft", "energy_above_hull_meV_per_atom": 231, "magnetic_order": "none"}, "notes_on_the_results": {"notes": ["Holes, whose edge lies at the zone-boundary point k = (1, 0, −0.5): 0.14 mₑ along b, 3.73 along a and 120 normal to the ab plane, with a harmonic mean of 0.40. Their density-of-states mass, with all bands and valleys, is 1.97 mₑ. At the edge's own wavevector, the next band lies 1.47 eV lower. Among the states within 0.1 eV of the edge, that vertical distance falls to about 1.34 eV.", "The remaining notes are on the crystal's structure and ground state.", "In our tests on crystals of molecules, so narrow a gap in r²SCAN+rVV10 was typically 25 to 40% narrower than HSE06's."]}, "run_times": {"this_property": ["r²SCAN+rVV10 single point with band energies, 6 runs (36 atoms, 36 k-points): from 8 s (bands at 125 k-points) to 34 s (bands at 320 k-points) on 16 vCPUs, summing to 94 s.", "BoltzTraP2, band interpolation and Boltzmann transport (36 atoms, 2 bands, 587 irreducible k-points): 23 s on 4 vCPUs (Intel Xeon).", "Together these used 27 vCPU-minutes."]}}